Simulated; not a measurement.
{"formula": "LaMn7O12", "space_group": "C2/m", "property": "orbital make-up of the electronic states", "method": {"name": "r²SCAN+U (U = 1.7 eV on Mn), with Löwdin's projections of the states", "program": "our DFT code", "known_error": "In our tests on eleven compounds of Cr to Ni, VASP's U, which acts on other orbitals than our DFT code's, gave the d states 1 to 9 points more of the valence edge, in one made the lowest empty state another band's, and moved the d states' centre up by up to 0.4 eV and the anion's p down by up to 0.6 in the five where those were compared, while another choice of orbitals often changes a share by 10 to 60% of itself."}, "notes": ["Our DFT code projects the states on free atoms' orbitals, made orthogonal by Löwdin's method, and our own script averages over energy, so counts and shares are approximate.", "A shell's centre is the mean energy of the middle 80% of its filled states, over all its element's atoms, and its marks are the means around their 10% and 90% points. Its count includes its share of the bonds, so a formally empty shell has one too.", "What a shell has below the lowest energy that is counted, as in the 2s bands of N, O and F, is left out, so its count can be short.", "Energies are from the Fermi level, and states are counted down to −12 eV. A shell may have gaps between its marks, so its centre is a mean and needn't be a level. Weight in a distant band can pull a mark far out, and the centre too.", "The U lowers the filled states of the shell that it acts on and raises the empty ones, so these figures depend on its size.", "Densities of states are of both spins, and are converged to about 5%, except beside narrow peaks and in dips. Those at the Fermi level are averaged over about 0.1 eV, so beside a steep edge they take in its tail.", "The rest of the states lies in shells that aren't named, such as most elements' outer s, or in no orbital, as between the atoms. Most metals' empty p shells aren't projected on, so their neighbours' counts and shares take in part of that weight.", "The d shell of La is wide enough to take in part of the neighbours' states, so its weight in the filled states and at the Fermi level can be too high.", "The f shell of La is empty in the free atom, so its count is mixed in from other states, and its weight in the filled states and at the Fermi level depends much on the projection.", "The remaining notes are on the crystal's structure and ground state.", "r²SCAN+U can choose the wrong magnetic order, or give one to a crystal that really has none."], "caution": "The crystal's structure or ground state is in some doubt; see the notes after the results.", "values": {"filled_shells": {"La 5d": {"electrons_per_atom": 1.1, "centre_eV": -4.74, "lower_mark_eV": -7.0, "upper_mark_eV": -2.5}, "La 4f": {"electrons_per_atom": 0.2, "centre_eV": -3.6, "lower_mark_eV": -6.4, "upper_mark_eV": -2.1}, "Mn 3d": {"electrons_per_atom": 4.9, "centre_eV": -4.68, "lower_mark_eV": -6.9, "upper_mark_eV": -2.0}, "O 2p": {"electrons_per_atom": 5.0, "centre_eV": -4.46, "lower_mark_eV": -6.8, "upper_mark_eV": -2.3}}, "states_at_the_fermi_level_per_eV_per_atom": 0.14, "mean_states_per_eV_per_atom_in_ranges_from_the_fermi_level": {"−1.5 to 0 eV": 0.13, "−0.3 to 0 eV": 0.13, "0 to 0.3 eV": 0.13, "0 to 1.5 eV": 0.2}, "shares_at_the_fermi_level_percent": {"Mn 3d": 51, "O 2p": 41, "the rest": 7}, "states_at_the_fermi_level_per_eV_per_atom_of_its_element": {"La 5d": 0.013, "La 4f": 0.003, "Mn 3d": 0.2, "O 2p": 0.094}}, "structure": {"cell": {"a": 10.565, "b": 7.473, "c": 7.477, "beta": 134.61}, "sites": [["La", "2a", 0, 0, 0], ["Mn", "2b", 0, 0.5, 0], ["Mn", "2c", 0, 0, 0.5], ["Mn", "2d", 0, 0.5, 0.5], ["Mn", "4e", 0.25, 0.25, 0], ["Mn", "4f", 0.25, 0.25, 0.5], ["O", "4i", 0.1726, 0, 0.8651], ["O", "4i", 0.1776, 0, 0.4879], ["O", "8j", 0.0081, 0.3096, 0.8327], ["O", "8j", 0.1905, 0.3242, 0.6874]], "relaxed_in": "r²SCAN+U (U = 1.7 eV on Mn)", "starting_structure": "a calculated one from the Materials Project"}, "ground_state": {"method": "r²SCAN+U", "program": "our DFT code", "energy_above_hull_meV_per_atom": 7, "magnetic_order": "ferromagnetic", "kind_of_order_is_decided_in_this_method": false}, "notes_on_the_results": {"notes": ["Within 1.5 eV of the Fermi level the density of states, per eV and atom and averaged over about 0.1 eV, is highest (0.32) at +1.15 eV. Unaveraged, it is under 0.002, as in a gap or a very light band, from about −1.67 to −1.47 eV.", "The remaining notes are on the crystal's structure and ground state.", "The electrons with a U may settle in several states, and this is the lowest that a search found in this cell.", "The crystal comes out as a metal with its U, which suits insulators: a U favours moments, and an order of charges or orbitals that would open a gap can be missed."]}, "run_times": {"this_property": ["Our DFT code, r²SCAN+U single point with density of states (20 atoms, 7×7×7 k-mesh, 13×13×13 k-mesh for the density of states, spin-polarised): 3.4 min on 16 vCPUs (AMD EPYC)."]}}